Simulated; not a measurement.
{"series": "Selective deposition: AlMe₂(OiPr) [isopropoxodimethylaluminium], after each inhibitor, on two surfaces. The first is bare Ru(0001), and the second is amorphous Al₂O₃ with 7.2 OH per nm²", "what_changes": "the inhibitor", "about": "These values are gathered from the members' own records, and the series may have further members that aren't given here. A pair of members is compared in the methods that have both. The methods disagree on it if two put it in opposite orders, each by more than any stated margin, and it's otherwise too close to tell if one is within that margin. Signs are counted likewise. A percentage is null where the mean size is within the margin. Agreement between methods doesn't show that they're right.", "quantities": [{"quantity": "the inhibitor's binding energy on the first clean surface less that on the second, in eV, which is negative where the first binds it more strongly", "methods_and_checks": ["Plane-wave PAW DFT, on periodic slabs. Learned potentials quenched any glass and proposed the poses and paths, and r²SCAN+rVV10 refined the lowest, so it gives the structures, bond lengths and charges. The other functionals' energies are single points on those structures, with hybrids only where the slab has a gap. A lower pose or path may exist, and only a few sorts of first reaction were searched. This method's transition states missed our check against measurements: r²SCAN+rVV10 put 18 of 19, mostly of small molecules on silicon and metals, lower against the gas than experiments do, and was off by 0.38 eV on average (76% of their mean size, or 3.7 decades in a rate at 250 °C), and rev-vdW-DF2 by 0.30 eV (59%). A second check judged r²SCAN+rVV10's mean errors by pass marks that we fixed beforehand. Its measurements are mostly of small molecules, and its desorptions mostly of weakly bound ones, near 200 K. The 55 free-energy barriers to desorption from metals were 22% off, mostly too high, which passes, but is no better than guessing one value for all (rev-vdW-DF2 was 30% off, mostly too low, and misses). Without Au and Ag r²SCAN+rVV10's error is 32%, which would miss. The 31 on bare oxides and graphite were 18% off, which passes (rev-vdW-DF2 was 29% off, and misses). The 20 prefactors of desorption were 1.5 decades off, mostly too high, which only just passes, but is no better than guessing one value for all. The 16 free-energy barriers to a first reaction on metals were 26% off, mostly too low, which misses (rev-vdW-DF2 was 26% off, mostly too low, and misses). The 14 free-energy barriers to a layer's decomposition on metals were 51% off, mostly too high, which misses, and is no better than guessing one value for all (rev-vdW-DF2 was 50% off, and misses). The worst was four times too high, in a perfect layer that left its fragments no free site, and 3 more layers gave no value. The 10 chances that a precursor reacts at a collision were 4.2 decades off, too high in 8, which misses, and is no better than guessing one value for all (rev-vdW-DF2 was 4.0 decades off, too high in 8, and misses). About half of those references are our estimates from the dose that saturates a face, whereas the calculation is for its best site. The 12 chances that H₂ or CH₄ reacts at a collision with a metal were 1.6 decades off, too high in 12, which passes (rev-vdW-DF2 was 1.0 decades off, too high in 10, and passes). The 43 full layers' densities were 27% off, which misses. On metals the outcome was right for 42 of 43 molecules that react on heating, and 18 of 27 that leave whole, which misses. Another 5 of its slowest cases hadn't ended. No rate was checked for a precursor of Mo, Ru or Hf, on a native oxide, or for any precursor on a layer. These are calculated steps on ideal slabs, and no forecast of whether or where a film grows, even where the methods agree. A rule that we built on such steps called 22 of 50 published cases of selective deposition rightly (44%), where always saying “no selectivity” gets 25."], "members": [{"member": "AcOH [acetic acid]", "note": "Its binding on Al₂O₃ has these doubts. One of the face's protons moved to, or well towards, another atom under the bound molecule. The binding includes that, and no barrier to it was searched for.", "r²SCAN+rVV10": 0.39, "rev-vdW-DF2": 0.4, "optB88-vdW": 0.47}, {"member": "Hacac [acetylacetone (enol)]", "r²SCAN+rVV10": -0.73, "rev-vdW-DF2": -0.39, "optB88-vdW": 0.0}, {"member": "SiMe₂(NMe₂)₂ [bis(dimethylamino)dimethylsilane]", "r²SCAN+rVV10": -0.67, "rev-vdW-DF2": -0.36, "optB88-vdW": -0.09}, {"member": "SiMe₃(NMe₂) [(dimethylamino)trimethylsilane]", "r²SCAN+rVV10": -0.27, "rev-vdW-DF2": -0.06, "optB88-vdW": 0.12}, {"member": "aniline", "r²SCAN+rVV10": -2.03, "rev-vdW-DF2": -1.7, "optB88-vdW": -1.22}], "agreement": {"margin": 0.05, "all methods": {"on_each_member's_sign": {"agree": 3, "disagree": 1, "too_close_to_tell": 1}, "on_each_pair's_order": {"agree": 9, "disagree": 1}}, "rev-vdW-DF2 against r²SCAN+rVV10": {"on_each_member's_sign": {"agree": 5, "disagree": 0}, "on_each_pair's_order": {"agree": 9, "disagree": 0, "too_close_to_tell": 1}, "mean_difference": 0.24, "mean_absolute_difference_as_percent_of_the_mean_size": 29.3, "mean_absolute_difference_in_changes_between_members_as_percent_of_their_mean_size": 14.7}, "optB88-vdW against r²SCAN+rVV10": {"on_each_member's_sign": {"agree": 3, "disagree": 1, "too_close_to_tell": 1}, "on_each_pair's_order": {"agree": 9, "disagree": 1}, "mean_difference": 0.518, "mean_absolute_difference_as_percent_of_the_mean_size": 63.3, "mean_absolute_difference_in_changes_between_members_as_percent_of_their_mean_size": 34.0}}}]}